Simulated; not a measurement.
{"formula": "RuP3O9", "space_group": "P2_1/c", "property": "band gap and magnetic moments under pressure", "method": {"name": "r²SCAN, from cells of slightly less and more volume with the shape and atoms relaxed, at 0 K", "program": "dft", "known_error": "In our tests of r²SCAN on nine mostly stiff crystals without moments, the gap's dE/d ln V was on average 1.0 eV from the measured one and its dE/dP 7 meV per GPa, though a soft crystal's error per GPa can be many times that, and those tests say nothing of a magnet's slopes."}, "notes": ["The remaining notes are on the crystal's structure and ground state.", "A real form can lie above another if it is made at high pressure or temperature. DFT can also misrank two forms, as r²SCAN puts rutile above anatase, and hcp Co above bcc.", "r²SCAN can choose the wrong magnetic order, or give one to a crystal that really has none."], "caution": "Some of these results are doubtful; see the notes after them.", "values": {"gap_slope_with_pressure_meV_per_GPa": 15.8, "gap_slope_with_log_volume_eV": -0.75, "least_direct_gap_slope_with_log_volume_eV": -0.58, "log_moment_slope_with_log_volume": 0.09, "hydrostatic_bulk_modulus_GPa": 47.4}, "structure": {"cell": {"a": 6.328, "b": 15.426, "c": 8.396, "beta": 106.71}, "sites": [["Ru", "4e", 0.1197, 0.1359, 0.3783], ["P", "4e", 0.1513, 0.0445, 0.7218], ["P", "4e", 0.21, 0.1594, 0.0165], ["P", "4e", 0.4082, 0.614, 0.2031], ["O", "4e", 0.0594, 0.0044, 0.344], ["O", "4e", 0.0667, 0.1488, 0.1293], ["O", "4e", 0.1761, 0.0728, 0.9077], ["O", "4e", 0.1842, 0.2341, 0.9027], ["O", "4e", 0.1863, 0.123, 0.6268], ["O", "4e", 0.1978, 0.6634, 0.1392], ["O", "4e", 0.3609, 0.5172, 0.2506], ["O", "4e", 0.4445, 0.1118, 0.4064], ["O", "4e", 0.4649, 0.1531, 0.1198]], "relaxed_in": "r²SCAN", "starting_structure": "a calculated one from the Materials Project"}, "ground_state": {"method": "r²SCAN", "program": "dft", "energy_above_hull_meV_per_atom": 12, "band_gap_eV": 0.65, "magnetic_order": "ferromagnetic", "kind_of_order_is_decided_in_this_method": false}, "notes_on_the_results": {"notes": ["With 2% less and more volume (steps of 0.02 in ln V), and the shape and atoms relaxed, in the same magnetic order, the pressure changes by +0.94 and −0.95 GPa, which is a bulk modulus of 47.4 GPa. Each 1% of volume changes a by 0.23%, b by 0.43% and c by 0.26%, and the angles too.", "The r²SCAN gap changes by +18 meV when squeezed and by −12 meV when stretched, so dE/d ln V is −0.75 eV and dE/dP is 15.8 meV per GPa.", "The least direct gap changes by +15 meV when squeezed and by −8 meV when stretched, so its dE/d ln V is −0.58 eV and its dE/dP is 12.2 meV per GPa. The two sides differ, so that slope is rough.", "The integral of the spin density's size, which is 0.08 μB per atom, changes by −0.13% when squeezed and by +0.21% when stretched, so d ln m/d ln V is 0.09. The net moment doesn't change.", "A slope of under 1 eV in the volume is within the method's error, so even its sign is unsure.", "The remaining notes are on the crystal's structure and ground state.", "The crystal lies 12 meV per atom above another structure of this formula, one from the Materials Project in space group P-1.", "The magnetic order is undecided, since the lowest states are too close to rank with confidence.", "The gap depends on the order: in r²SCAN and on the same k-points, another state, with opposed spins and no net moment, has a gap that is 0.07 eV wider.", "Without a U, the gap in r²SCAN of a compound with moments on an open d shell can be several times too narrow.", "The ground state leaves out spin–orbit coupling, which is strong on Ru, and can change or remove the moments, and with them the order and any gap."]}, "run_times": {"this_property": ["r²SCAN relaxation in a fixed cell, 9 runs (52 atoms, 60 k-points, spin-polarised): from 3.2 min (4 steps) to 6.3 min (7 steps) on 16 vCPUs (AMD EPYC), summing to 43 min.", "r²SCAN single point with band energies, 3 runs (52 atoms, 60 k-points, bands at 47 k-points, spin-polarised): 92 s to 2.0 min each on 16 vCPUs (AMD EPYC), summing to 5.6 min.", "Together these used 13 vCPU-hours."]}}